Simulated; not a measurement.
{"formula": "Co", "space_group": "P6_3/mmc", "property": "plasma frequency and Fermi velocity", "method": {"name": "r²SCAN", "program": "The DFT code and BoltzTraP2 26.3.1", "known_error": "In our tests on 28 metals, its plasma frequencies missed the measured ones by 13% in the median and were mostly too high, most of all in the magnets Fe and FeSn, at 1.7 and 2.6 times the measured."}, "notes": ["BoltzTraP2 interpolated the bands from 350 irreducible k-points. The sums over the Fermi surface are at 300 K, without spin–orbit coupling. The plasma frequency is Drude's, unscreened. All electrons are taken to have one mean free path λ, which isn't calculated. Correlations that make electrons heavier are left out.", "These are the figures of the magnetic order that is given, and can change much with that order.", "The remaining notes are on the crystal's structure and ground state.", "A crystal with this formula and space group has been made, but this one began from another, predicted structure, and needn't have the same arrangement of atoms.", "r²SCAN can give a metal moments that are too large, or that the real one lacks, and can choose the wrong order."], "structure": {"cell": {"a": 2.472, "c": 8.072}, "sites": [["Co", "2a", 0, 0, 0], ["Co", "2c", "1/3", "2/3", 0.25]], "relaxed_in": "r²SCAN", "starting_structure": "a calculated one from the Alexandria database"}, "values": {"plasma_frequency_eV": 7.11, "rms_fermi_velocity_1e5_m_per_s": 5.8, "resistivity_times_mean_free_path_1e-16_ohm_m2": 7.22, "lowest_plasma_frequency_eV": 7.09, "highest_plasma_frequency_eV": 7.11, "resistivity_times_mean_free_path_along_best_axis_1e-16_ohm_m2": 7.06, "resistivity_times_mean_free_path_along_worst_axis_1e-16_ohm_m2": 7.58, "spin_polarisation_of_current_percent": 59}, "ground_state": {"method": "r²SCAN", "program": "dft", "energy_above_hull_meV_per_atom": 23, "magnetic_order": "ferromagnetic"}, "notes_on_the_results": {"notes": ["The plasma frequency is 7.11 eV in the ab plane and 7.09 along c, with a root mean square of 7.11.", "The resistivity times λ is 7.06 × 10⁻¹⁶ Ω m² in the ab plane and 7.58 along c, with a harmonic mean of 7.22.", "The mean plasma frequency is 6.33 eV for the majority spin and 3.22 eV for the minority spin, which add in squares. In these sums the two spins have 0.13 and 0.48 states per eV and atom, with root-mean-square velocities of 11.3 and 2.96 × 10⁵ m/s. With one relaxation time, the current's spin polarisation is 59%, in favour of the majority spin.", "The remaining notes are on the crystal's structure and ground state.", "The crystal lies 23 meV per atom above another structure of this formula, one from the Materials Project in space group Im-3m."]}, "run_times": {"this_property": ["r²SCAN single point with band energies (4 atoms, 6,561 k-points, bands at 160 k-points, spin-polarised): 26 s on 4 vCPUs (AMD EPYC).", "r²SCAN single point with band energies, 2 runs (4 atoms, 6,561 k-points, spin-polarised): 9 s (bands at 350 k-points) and 12 s (bands at 320 k-points) on 16 vCPUs (AMD EPYC).", "BoltzTraP2, band interpolation and Boltzmann transport, 2 runs (4 atoms, 13 bands): 27 s (350 irreducible k-points) and 34 s (160 irreducible k-points) on 4 vCPUs (AMD EPYC).", "Together these used 11 vCPU-minutes."]}}